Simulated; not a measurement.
{"formula": "GeAs2O4", "space_group": "P2_1/c", "property": "point defect", "of": {"defect": "Al on Ge's site"}, "method": {"name": "r²SCAN supercell at one k-point, searched from several starting structures in PBEsol, relaxed in VASP, given its energies by single points in our DFT code, corrected for its size, and set against HSE06's band edges", "program": "VASP 6.6.1 for the supercells' structures, with our DFT code for their energies, our DFT code for the band edges and the permittivity, and pydefect 0.10.1 for the correction", "known_error": "Twenty donors' levels were 0.15 eV from measured ones on average, but the seven deeper than 0.1 eV were 0.4 off and the worst 1.4; formation energies were 0.5 eV off for Schottky and Frenkel pairs, nearly all in halides, and a like calculation of neutral oxygen vacancies was 0.8 eV off. All those tests but the oxygen vacancies' had VASP's energies for the supercells, and not our DFT code's. The cells weren't relaxed again in our DFT code, which would usually change the energies only slightly."}, "notes": ["Charges from +1 to −1 were calculated, in a supercell of 84 atoms whose images lie 10.5 Å apart. There, at one mean-value k-point, away from Γ, VASP relaxed eight defect structures with PBEsol, and then, with r²SCAN, the best at each charge that the defect held. A relaxation stops, often at its first step in the second functional, once it is predicted to gain under 4 meV more in the first or 8 meV in the second, and that gain is counted. One that runs out of steps may have up to 50 meV left. The size correction (after Kumagai and Oba) uses a static permittivity of 7.8 to 16.6 by axis.", "The remaining notes are on the crystal's structure and ground state.", "The gap in r²SCAN is typically 20 to 30% too narrow, by our tests."], "caution": "Some of these results are doubtful; see the notes after them.", "structure": {"cell": {"a": 6.948, "b": 11.802, "c": 5.835, "beta": 110.27}, "sites": [["Ge", "4e", 0.0034, 0.1766, 0.4376], ["As", "4e", 0.2713, 0.5867, 0.7144], ["As", "4e", 0.3775, 0.1403, -0.0005], ["O", "4e", 0.1661, 0.703, 0.5212], ["O", "4e", 0.1737, 0.2269, 0.8097], ["O", "4e", 0.2173, 0.0172, 0.972], ["O", "4e", 0.4613, 0.1056, 0.7471]], "relaxed_in": "r²SCAN", "starting_structure": "a guess, made by putting other elements into another crystal's structure, and relaxing or resizing it with learned potentials"}, "values": {"host_band_gap_eV": 3.98, "stable_charges": [1, 0], "transition_levels": [{"charges": "+1/0", "above_valence_band_eV": 2.25, "below_conduction_band_eV": 1.73}], "formation_energy_with_fermi_level_at_valence_band_top_eV": {"+1": -0.36, "0": 1.9, "-1": 5.99}, "formation_energy_with_fermi_level_in_mid_gap_eV": 1.63, "growth_for_these_energies": {"favours_the_defect": "most", "chemical_potentials_from_elements_at_0_K_eV": {"Al": -5.16, "Ge": -1.24}, "in_equilibrium_with": ["the phases into which the crystal would decompose, in its place", "elemental As", "solid As₂O₃ from the Materials Project", "solid GeO₂ from the Materials Project", "solid Al₂GeO₅ (structure by analogy)"]}, "unpaired_electrons": {"+1": 0, "0": 1}}, "ground_state": {"method": "r²SCAN", "program": "our DFT code", "energy_above_hull_meV_per_atom": 147, "magnetic_order": "none"}, "notes_on_the_results": {"notes": ["Aligned by the mean electrostatic potential, HSE06's valence-band top lies 0.36 eV below r²SCAN's, and its conduction-band bottom 0.37 eV above r²SCAN's, whose gap is 3.25 eV with the supercell's settings. Unless it is said below, a deep level stays put while those edges move, so its depth changes by that edge's shift.", "The formation energies and levels are from single points in our DFT code with r²SCAN, at the same k-point, on the structures that VASP relaxed: the perfect cell's and the defect's at charges of +1, 0 and −1. The elements' energies are our DFT code's too, as the chemical potentials are. The structures, the spins and the orbitals that decide which states count are VASP's. So are r²SCAN's own gap and band edges above.", "No negative state was found to be stable in the gap (though the crossing (0/−1) lies only 0.11 eV inside the conduction band).", "At a charge of 0, with one unpaired electron and 53% of the atoms' spin on one Ge, it has 4 O at 1.71 to 1.81 Å, where Ge had 3 O at 1.91 to 2.17 Å, and lies 0.8 Å off the site, and one O atom has moved 2.0 Å towards the defect's site. At a charge of +1, it has 4 O at 1.75 to 1.83 Å, where Ge had 3 O at 1.91 to 2.17 Å, and lies 0.7 Å off the site, and one O atom has moved 0.8 Å towards the defect's site.", "At a charge of −1 it or the atoms near it can rearrange, but the best such structure that was found misses being stable by 0.11 eV where it comes nearest: it has 3 O at 1.91 to 2.02 Å, where Ge had 3 O at 1.91 to 2.17 Å.", "These energies put the crystal 147 meV per atom above its competing phases of other formulas, so it is taken as level with them, which narrows the chemical potentials' range or fixes them.", "O₂ is taken as no richer than at 1000 K and 1 bar, and all else is at 0 K. With the Fermi level less than 0.36 eV above the valence-band top its energy is below zero, so it would form until it had pushed the Fermi level back. No growth is in equilibrium with so unstable a crystal. Its own atoms' chemical potentials are on average 0.15 eV higher than those that are used, and one element's may be many times that, which would shift the formation energies, but not the levels.", "Only the nearest neighbours are listed, so longer bonds may be left out. HSE06 often makes so wide a gap too narrow, by a few tenths of an eV or, in the widest, by over 2 eV, so levels may lie further from one edge or both than is given, and one just inside the true gap may be missed. The edges' error also passes into the formation energies of charged states, and of those with a shallow or localised carrier."]}, "run_times": {"this_property": ["Our DFT code, r²SCAN single point (28 atoms, 24 k-points): 35 s on 4 vCPUs (Intel Xeon).", "Our DFT code, HSE06 single point with band energies (28 atoms, 12 k-points, bands at 4 k-points): 1.8 min on 16 vCPUs (AMD EPYC).", "Our DFT code, r²SCAN single point with band energies (28 atoms, 48 k-points, bands at 4 k-points): 14 s on 16 vCPUs (Intel Xeon).", "Our DFT code, r²SCAN DFPT Γ-point phonons, permittivity and Born charges with their ground state (28 atoms, 24 k-points, further k-points of its own for the field's response): 50 s on 16 vCPUs (AMD EPYC).", "pydefect, finite-size charge corrections, 7 runs: 2 to 4 s each on 4 vCPUs (Intel Xeon), summing to 20 s.", "Our DFT code, r²SCAN single point, 4 runs (84 atoms, 1 k-point): from 2.1 min to 4.5 min (spin-polarised) on 4 vCPUs (Intel Xeon), summing to 11 min.", "Its runs, timed or not, include those on the perfect crystal, and any on an element, but not those behind its hull of competing phases."]}}